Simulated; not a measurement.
{"fragment": "HN(CH3)2", "formula": "C2H7N", "face": "ZrSi₂(021)", "about": "Part of a network of reactions for the thermal atomic layer deposition of ZrSi2 on itself. The slab was cut from the crystal at rev-vdW-DF2's lattice (a = 3.698, b = 14.789, c = 3.674 Å), and is 8.9 Å thick, with its lowest 56% of atoms held and Si outermost. In rev-vdW-DF2 it had the lowest surface energy, by only 2.8%, of 36 endings of 9 low-index faces that aren't polar, each in its smallest cell, at chemical potentials midway between those of the film's equilibria with its two neighbouring solids. In rev-vdW-DF2's tests of this slab with Cl, CO and an adatom, a finer k-mesh than the energies' moved an energy of adsorption by up to 0.02 eV (1.3%), a wider cell (where the site was the same) by 0.03 eV (2.3%), and more held layers by 0.10 eV (7.1%), where the percentages are of those energies' mean size. By rev-vdW-DF2's static energies this ending would take up more Si even at the film's Si-poor limit, so a lone fragment here binds to a face that would probably be partly covered.", "method": "Plane-wave PAW DFT. rev-vdW-DF2 made the structures and vibrations, from starts that learned potentials proposed, and r²SCAN+rVV10, optB88-vdW and RPBE are single points on those structures. optB88-vdW is close kin to rev-vdW-DF2, so their agreement shows little, and RPBE has no dispersion, so it binds large fragments too weakly. A star marks what is adsorbed. Each fragment is alone in its cell on a clean face, where a film that grows is crowded and rough. Energies are electronic, with no zero-point energy unless they say so. The slab is Zr18Si36, with its lowest 30 atoms held, in a cell of 0.92 nm² by 25 Å, with a dipole correction. Its k-mesh is 2×2 shifted for structures and 3×3 for energies, which are extrapolated from a Gaussian smearing of 0.2 eV. Each energy had a search for lower electronic states. rev-vdW-DF2's also tested for a magnet, and the other methods have spin only where it found one. Free molecules and solids were relaxed in rev-vdW-DF2 too, in cells and meshes of their own, and each method has one cutoff for them and the slab. Atoms count as bonded within 1.22 times the sum of their covalent radii plus 0.1 Å, and hollows of different stacking aren't told apart. Wavenumbers are with the slab held still, so by the reduced mass the stretch of a bond to one of its atoms is too low, by up to about half where that atom is much the lighter.", "search": "The learned potential PET-MAD relaxed 112 starts, which were made by docking it at random sites. It then tried 64 changes to the lowest. Another learned potential relaxed 144 more starts. DFT relaxed 5 of the proposed structures.", "known_errors": ["Against 9 binding energies of H, O and small molecules on Ru, Rh and Ir, derived from measurements, the mean absolute error was 0.33 eV (29% of the mean size) in rev-vdW-DF2, 0.49 (43%) in r²SCAN+rVV10, 0.33 (29%) in optB88-vdW and 0.29 (25%) in RPBE. In rev-vdW-DF2, all of them were too strong. RPBE's error is mostly that of NH₃ and two alkanes, which it binds too weakly or not at all. In rev-vdW-DF2, 7 differences between them of over 0.2 eV (0.61 on average) were 25% off, and 100% had the right sign. So rev-vdW-DF2 missed our pass mark (0.2 eV and 25%, with differences under 50% off and 85% right in sign). Trends between faces are barely tested. No measured case had a halogen, a precursor or a large ligand, or was on Mo or a compound.", "A random 75 early fragments were searched again, about three times as hard and from another seed. In rev-vdW-DF2 that found a state over 0.1 eV lower (3% of a mean formation energy) in 6 of them, by at most 0.8 eV. The larger ones among them had had about 50 to 65 starts on PET-MAD, where later ones have 112."], "adsorption_energy_eV": {"reaction": "HN(CH3)2(g) → HN(CH3)2*", "rev-vdW-DF2": -1.06, "r²SCAN+rVV10": -1.2, "optB88-vdW": -1.05, "RPBE": -0.18, "range": "1.02 eV, 117% of their mean size (0.15 eV without RPBE)", "signs": "agree"}, "formation_energy_eV": {"reaction": "2 CH4(g) + NH3(g) → HN(CH3)2* + 2 H2(g)", "rev-vdW-DF2": 0.83, "r²SCAN+rVV10": 0.91, "optB88-vdW": 0.83, "RPBE": 2.01, "range": "1.18 eV, 103% of their mean size (0.08 eV without RPBE)", "signs": "agree"}, "desorption": {"about": "Whole, by detailed balance with an ideal gas, assuming that every collision sticks with no barrier, on 15 sites a nm². It may react sooner. The adsorbate's atoms vibrate harmonically on a rigid slab, with imaginary modes and those under 50 cm⁻¹ raised to that, which understates the entropy of what is loosely bound.", "°C": [200, 300, 400], "rev-vdW-DF2_zero_point_change_on_adsorbing_eV": 0.07, "free_energy_of_adsorption_at_10_Pa_eV": {"rev-vdW-DF2": [0.25, 0.5, 0.76], "r²SCAN+rVV10": [0.11, 0.37, 0.62], "optB88-vdW": [0.26, 0.51, 0.77]}, "log10_rate_constant_per_s": {"rev-vdW-DF2": [6.7, 8.5, 9.7], "r²SCAN+rVV10": [5.2, 7.2, 8.6], "optB88-vdW": [6.8, 8.6, 9.7], "range": [1.6, 1.4, 1.1]}, "unbound_at_this_structure_or_too_weakly_bound_for_a_rate_in": ["RPBE"]}, "in_rev-vdW-DF2": {"bonded": "N to 1 Si", "bonds_to_the_slab_Å": {"N5–Si(s)": [2.02]}, "own_bonds_Å": {"C1–N5": 1.49, "N5–C7": 1.49}, "bader_charge_e": -0.06, "bader_charges_e": {"C1": 0.28, "N5": -1.17, "C7": 0.28}, "work_function_eV": {"clean": 4.95, "with_it": 3.62}, "largest_move_of_a_slab_atom_Å": 0.21, "wavenumbers_cm-1": "53 76 98 181 213 237 257 381 445 862 989 1022 1046 1099 1184 1232 1374 1379 1397 1418 1434 1436 1458 2894 2938 2972 3019 3020 3037 3115", "poses_and_their_eV_above_it_on_the_structures_mesh": [["N to 1 Zr", -0.05], ["N to 1 Si", 0.0]], "structure_Å": "C1 0.00 0.00 2.25; H2 -0.07 0.43 3.26; H3 1.01 0.14 1.86; H4 -0.23 -1.07 2.28; N5 -0.97 0.67 1.36; H6 -0.68 1.66 1.25; C7 -2.34 0.63 1.93; H8 -2.75 -0.39 1.83; H9 -3.00 1.34 1.41; H10 -2.32 0.93 2.99; Si(s) -0.90 0.06 -0.57"}, "run_times": ["a search for a fragment's poses with the learned potential PET-MAD (64 atoms): 232 s on 16 vCPUs (Intel Xeon).", "relaxations with a learned potential, and not DFT (64 atoms): 19 s on one shared H100.", "rev-vdW-DF2 relaxation of a slab, 6 runs (54 to 64 atoms): 18 to 214 s each on 16 vCPUs (AMD EPYC, Intel Xeon).", "rev-vdW-DF2 single point on a slab, with a search for lower electronic states, 4 runs (54 to 64 atoms): 11 to 247 s each on 16 vCPUs (AMD EPYC, Intel Xeon).", "r²SCAN+rVV10 single point on a slab, with a search for lower electronic states, 2 runs (54 to 64 atoms): 51 to 105 s each on 16 vCPUs (AMD EPYC, Intel Xeon).", "optB88-vdW single point on a slab, with a search for lower electronic states, 2 runs (54 to 64 atoms): 25 to 50 s each on 16 vCPUs (AMD EPYC, Intel Xeon).", "RPBE single point on a slab, with a search for lower electronic states, 2 runs (54 to 64 atoms): 16 to 20 s each on 16 vCPUs (AMD EPYC).", "rev-vdW-DF2 force constants of an adsorbate by finite differences in the DFT code, 2 runs (64 atoms): 218 to 288 s each on 16 vCPUs (AMD EPYC, Intel Xeon)."]}